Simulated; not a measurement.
{"formula": "V6SnGe", "space_group": "Amm2", "property": "magnetic ground state among collinear orders", "method": {"name": "r²SCAN", "program": "dft", "known_error": "On metals of V to Ni other than oxides and halides in our tests, it told rightly whether a magnet has a net moment or is an antiferromagnet in 82 of 96, made strong magnets' net moments 14% too large on average, and gave moments to 13 of 22 that have no magnetic order. Its competing phases and elements may have used any of our builds. Put on one zero, their energies agreed within 0.13 meV per atom in nine of ten, but about one magnetic run in fifty ended in another state."}, "notes": ["The moments are spins alone, and a site's is that within a sphere whose radius is about 0.4 of its atom's shortest bond.", "A label such as V1 counts that element's sites, in the structure's order.", "The values with spin–orbit coupling rest on a further run, with no atom moved and the spins started along c. All the others leave it out.", "The polarisation is averaged over about 0.1 eV.", "Moments that are too large can reverse the polarisation's sign, as they do in iron.", "In our tests r²SCAN made most magnetic metals' net moments too large, a few by over half. A weak moment can be several times too large, and even a large one may not be real."], "caution": "Some of these results are doubtful; see the notes after them.", "values": {"magnetic_order": "ferrimagnetic", "kind_of_order_is_decided_in_this_method": false, "net_moment_μB_per_formula_unit": 1.97, "magnetisation_T": 0.2, "site_moments_μB": {"V1": -0.79, "V2": -0.78, "V3": 0.85, "V4": 0.81}, "spin_polarisation_at_fermi_level_percent": 52, "with_spin_orbit": {"sizes_of_spin_moments_μB": {"V": 0.82}, "net_spin_moment_μB_per_formula_unit": 2.03}, "without_it_on_the_same_k_points": {"sizes_of_spin_moments_μB": {"V": 0.82}, "net_spin_moment_μB_per_formula_unit": 2.03}, "list_of_orders": [{"order": "the ground state's order (spins opposed in all of the V2–V4 pairs at 2.49 Å, all of the V1–V3 pairs at 2.57 Å, all of the V1–V4 pairs at 2.61 Å, none of the V4–V4 pairs at 2.81 Å, none of the V3–V4 pairs at 2.82 Å and none of the V3–V3 pairs at 4.37 Å)", "energy_meV_per_magnetic_atom": 0}, {"order": "spins opposed in all of the V2–V4 pairs at 2.49 Å, all of the V1–V3 pairs at 2.57 Å, half of the V1–V4 pairs at 2.61 Å, none of the V4–V4 pairs at 2.81 Å, half of the V3–V4 pairs at 2.82 Å and all of the V3–V3 pairs at 4.37 Å (0.2 to 0.7 μB on V)", "energy_meV_per_magnetic_atom": 6.0}, {"order": "spins opposed in all of the V4–V4 pairs at 2.81 Å, none of the V3–V4 pairs at 2.82 Å and none of the V3–V3 pairs at 4.37 Å (0.7 μB on only 2/3 of the V)", "energy_meV_per_magnetic_atom": 6.3}]}, "structure": {"cell": {"a": 4.37, "b": 5.884, "c": 9.004}, "sites": [["V", "2a", 0, 0, 0], ["V", "2b", 0.5, 0, 0.2625], ["V", "4d", 0, 0.2464, 0.7321], ["V", "4e", 0.5, 0.2384, 0.0337], ["Sn", "2a", 0, 0, 0.4748], ["Ge", "2b", 0.5, 0, 0.7882]], "relaxed_in": "r²SCAN", "starting_structure": "a calculated one from the Alexandria database"}, "ground_state": {"method": "r²SCAN", "program": "dft", "energy_above_hull_meV_per_atom": 78}, "notes_on_the_results": {"notes": ["By their coarse meshes of k-points, the list's energies can be several meV off.", "Another structure of this formula, one built by analogy with a form of V₆GeSi, in space group Pm-3, lies 37 meV per atom below the crystal.", "The magnetic order is undecided, since the lowest states are too close to rank with confidence. One of them has opposed spins and no net moment, and the values are for another. Spins are opposed in all of the V2–V4 pairs at 2.49 Å and in all of the V1–V3 pairs at 2.57 Å.", "No state is clearly lower than this one, of those found from 37 collinear starts. The list's distances and energies, per V, are from rougher runs with fewer k-points, on the structure relaxed from parallel spins. Some spins of a parallel start turned over by themselves, so there is no relaxed parallel state to compare with. The list leaves out further states, from +8.6 up."]}}